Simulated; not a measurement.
{"formula": "C12H12CuN8", "space_group": "P-1", "property": "Bader charges", "method": {"name": "r²SCAN+rVV10, with Bader's analysis of the density", "program": "our DFT code", "known_error": "In our tests on over 100 crystals, our DFT code's and VASP's mean charges of an element differed by 0.01 e in the median, and by about 0.3 e at most, in perchlorates, where our DFT code's match a calculation with all the electrons."}, "notes": ["Sites are numbered by element in the order of the structure's list, and are given only where an element's atoms differ by 0.05 e or more.", "A Bader charge is not an oxidation state: in a salt it's usually smaller, and in an alloy it also counts how the atoms share the space.", "Our own script averages the atoms' charges, and gives any maximum of the density on a bond between two like atoms of a non-metal or metalloid to those atoms.", "The remaining notes are on the crystal's structure and ground state.", "r²SCAN makes azides too stable beside N₂. So an azide can seem stable though the real one would release energy by giving off N₂.", "Without a U, the gap in r²SCAN+rVV10 of a compound with moments on an open d shell can be several times too narrow.", "r²SCAN+rVV10 can choose the wrong magnetic order, or give one to a crystal that really has none."], "caution": "The crystal's structure or ground state is in some doubt; see the notes after the results.", "structure": {"cell": {"a": 7.659, "b": 9.039, "c": 10.804, "alpha": 112.94, "beta": 104.31, "gamma": 99.63}, "sites": [["Cu", "2i", 0.212, -0.007, 0.0931], ["C", "2i", 0.0553, 0.3074, 0.9318], ["C", "2i", 0.0577, 0.7922, 0.3558], ["C", "2i", 0.0732, 0.3653, 0.7355], ["C", "2i", 0.1319, 0.4135, 0.8819], ["C", "2i", 0.1297, 0.8909, 0.2982], ["C", "2i", 0.1432, 0.4803, 0.6782], ["C", "2i", 0.2779, 0.0526, 0.3846], ["C", "2i", 0.3482, 0.1327, 0.5336], ["C", "2i", 0.4304, 0.6215, 0.2356], ["C", "2i", 0.4328, 0.6558, 0.4775], ["C", "2i", 0.4887, 0.2594, 0.3751], ["C", "2i", 0.4936, 0.2835, 0.6053], ["N", "2i", 0.0516, 0.8544, 0.8885], ["N", "2i", 0.0748, 0.8401, 0.1558], ["N", "2i", 0.101, 0.8647, 0.7947], ["N", "2i", 0.1411, 0.8702, 0.6998], ["N", "2i", 0.3452, 0.1184, 0.3073], ["N", "2i", 0.349, 0.1745, 0.0641], ["N", "2i", 0.4418, 0.8444, 0.0643], ["N", "2i", 0.4538, 0.1597, -0.002], ["H", "2i", 0.0293, 0.523, 0.6334], ["H", "2i", 0.0945, 0.3396, 0.0445], ["H", "2i", 0.1054, 0.8341, 0.4704], ["H", "2i", 0.1935, 0.4154, 0.5915], ["H", "2i", 0.2335, 0.5351, 0.9565], ["H", "2i", 0.255, 0.5914, 0.7627], ["H", "2i", 0.29, 0.0794, 0.5942], ["H", "2i", 0.2916, 0.6356, 0.1949], ["H", "2i", 0.3174, 0.5405, 0.4267], ["H", "2i", 0.4116, 0.487, 0.2004], ["H", "2i", 0.4626, 0.6958, 0.6933], ["H", "2i", 0.4795, 0.3313, 0.8127]], "relaxed_in": "r²SCAN+rVV10", "starting_structure": "a measured one from the Crystallography Open Database"}, "values": {"mean_charges_e": {"Cu": 1.14, "C": 0.17, "N": -0.5, "H": 0.07}, "charges_of_unlike_sites_e": {"C1": 0.55, "C2": -0.02, "C3": -0.01, "C4": -0.03, "C5": 0.52, "C6": -0.01, "C7": 0.53, "C8": -0.02, "C9": -0.03, "C10": -0.02, "C11": 0.55, "C12": 0.0, "N1": -0.34, "N2": -1.31, "N3": -0.23, "N4": -0.12, "N5": -1.31, "N6": -0.31, "N7": -0.16, "N8": -0.22, "H1": 0.04, "H2": 0.12, "H3": 0.12, "H4": 0.04, "H5": 0.09, "H6": 0.04, "H7": 0.1, "H8": 0.04, "H9": 0.06, "H10": 0.06, "H11": 0.11, "H12": 0.05}, "mean_basin_volumes_Å3": {"Cu": 9.9, "C": 10.0, "N": 13.9, "H": 6.2}}, "ground_state": {"method": "r²SCAN+rVV10", "program": "our DFT code", "energy_above_hull_meV_per_atom": 274, "magnetic_order": "ferromagnetic", "kind_of_order_is_decided_in_this_method": false}, "notes_on_the_results": {"notes": ["The remaining notes are on the crystal's structure and ground state.", "Its volume ends 7% smaller than in the measured structure from which it began. The calculation leaves out thermal and zero-point expansion.", "The magnetic order is undecided, since the lowest states are too close to rank with confidence."]}, "run_times": {"this_property": ["Our DFT code, r²SCAN+rVV10 single point with Bader charges (66 atoms, 96 k-points, spin-polarised): 3.9 min on 16 vCPUs (Intel Xeon)."]}}